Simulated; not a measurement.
{"formula": "Tl2UV2S6", "space_group": "C2/m", "property": "effective masses", "method": {"name": "r²SCAN without spin–orbit coupling or phonons, as the bare bands' conductivity masses, averaged over each edge's carriers at 300 K", "program": "The DFT code and BoltzTraP2 26.3.1", "known_error": "We have no test on magnets or on f bands, whose masses depend strongly on the functional."}, "notes": ["A carrier's mass is the harmonic mean over directions.", "The distance to the next band is the least at one k-point, among the states within 0.1 eV of the edge.", "A density-of-states mass is that of one band with both spins which would hold as many carriers.", "The moments are held in their order, which a real crystal may have lost at 300 K. Another order, even of nearly the same energy, can halve or double a heavy mass.", "In reality an actinide's 5f bands are much changed by spin–orbit coupling and by correlation, which are left out, so the figures for any edge that is made of them are only a rough guide.", "Coordinates of k are in the reciprocal axes of the conventional cell.", "The remaining notes are on the crystal's structure and ground state.", "A partly filled 5f shell has several states in r²SCAN, and a calculation can end in one that is up to 0.1 eV per atom above the lowest, with another gap and another ranking of the magnetic orders.", "The ground state's moments on uranium are the spins alone, without the orbital moments that spin–orbit coupling brings. The real moments on uranium, and their order, may be quite different, or they may vanish.", "r²SCAN puts the filled 5f levels of uranium too high and the empty ones too low, so the real gap may be much wider than r²SCAN's.", "r²SCAN can choose the wrong magnetic order, or give one to a crystal that really has none."], "caution": "Some of these results are doubtful; see the notes after them.", "structure": {"cell": {"a": 6.388, "b": 10.826, "c": 7.868, "beta": 104.22}, "sites": [["Tl", "4g", 0, 0.1684, 0], ["U", "2c", 0, 0, 0.5], ["V", "4h", 0, 0.3437, 0.5], ["S", "4i", 0.2934, 0, 0.307], ["S", "8j", 0.2301, 0.1781, 0.6805]], "relaxed_in": "r²SCAN", "starting_structure": "a calculated one from the Alexandria database"}, "values": {"electron_mass_mₑ": 2.8, "electron_masses_by_direction_mₑ": {"along b": 1.9, "along [101]": 2.2, "at 13° from [10−1]": 12}, "electron_density_of_states_mass_mₑ": 2.7, "effective_density_of_conduction_states_at_300_K_per_cm3": 1.1e+20, "conduction_bottom_at": "zone-boundary point k = (0, 0, 0.5)", "distance_to_the_next_conduction_band_of_its_spin_eV": 0.35, "distance_to_the_conduction_bottom_of_the_other_spin_eV": 0.8, "hole_mass_mₑ": 1.3, "hole_masses_by_direction_mₑ": {"along b": 0.76, "at 4° from [101]": 1.2, "at 16° from [10−1]": 9.0}, "hole_density_of_states_mass_mₑ": 1.5, "effective_density_of_valence_states_at_300_K_per_cm3": 4.5e+19, "valence_top_at": "near k = (0.16, 0, −0.13)", "distance_to_the_next_valence_band_of_its_spin_eV": 0.36, "distance_to_the_valence_top_of_the_other_spin_eV": 0.99}, "ground_state": {"method": "r²SCAN", "program": "dft", "energy_above_hull_meV_per_atom": 0, "magnetic_order": "ferromagnetic", "kind_of_order_is_decided_in_this_method": false}, "notes_on_the_results": {"notes": ["HSE06 puts the conduction bottom at zone-boundary point k = (0, 1, 0.5), so the electrons' masses may differ from these.", "HSE06 puts the valence top at Γ, so the holes' masses may differ from these.", "The gap of these bands, 0.16 eV, is well under HSE06's, 0.74, so their edges may be other states than the real ones, or have other shapes.", "The real crystal may be a metal, without these band edges.", "The remaining notes are on the crystal's structure and ground state.", "The magnetic order is undecided, since the lowest states are too close to rank with confidence.", "The gap depends on the order: in r²SCAN and on the same k-points, another state, with opposed spins and no net moment, has a gap that is 0.08 eV wider."]}, "run_times": {"this_property": ["r²SCAN single point with band energies, 6 runs (11 atoms, 192 k-points, spin-polarised): from 24 s (bands at 63 k-points) to 77 s (bands at 320 k-points) on 16 vCPUs (Intel Xeon), summing to 4.8 min.", "BoltzTraP2, band interpolation and Boltzmann transport (11 atoms, 5 bands, 569 irreducible k-points): 4 s on 4 vCPUs (AMD EPYC).", "Together these used 77 vCPU-minutes."]}}